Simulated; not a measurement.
{"formula": "Y6MgRh2", "space_group": "Immm", "property": "optical response and colour of a metal", "method": {"name": "r²SCAN", "program": "dft", "known_error": "In our tests on 21 metals, its reflectance near 633 nm missed the measured one by 4 percentage points in the median, but by 19 to 28 in copper, TiN and AuAl₂, and in an earlier test by 38 in VN."}, "notes": ["The spectrum is that of independent particles, without local fields or spin–orbit coupling. The free electrons' damping isn't calculated, but taken as 0.1 eV. The transitions between bands are smeared by 0.1 eV, and their lifetimes, which would smooth peaks and dips, are left out.", "A reflectance is a flat surface's at normal incidence, and the colour is that of its mirror reflection in daylight. They and ε are means over polarisations. The film is free-standing and has that mean ε, and the sunlight is AM1.5G. The sphere is far smaller than the wavelength, and a value for a range is a mean over photon energy. The dip is the lowest clear local minimum from 390 to 750 nm, and its place is only rough.", "The lowest plasmon is taken as the first energy at which ε₁ rises through zero with an ε₂ under 2, or under 5 if that zero is sharp. The strongest peak of energy loss can lie far higher. Over 8 eV ε₁ often grazes zero, so the plasmon can be many eV wide, and another zero could have counted. Its energy hasn't been tested against measurement."], "structure": {"cell": {"a": 9.454, "b": 9.676, "c": 10.439}, "sites": [["Y", "8l", 0, 0.2002, 0.2359], ["Y", "8m", 0.3098, 0, 0.3245], ["Y", "8n", 0.287, 0.1809, 0], ["Mg", "2a", 0, 0, 0], ["Mg", "2c", 0.5, 0.5, 0], ["Rh", "4g", 0, 0.3279, 0], ["Rh", "4j", 0.5, 0, 0.1287]], "relaxed_in": "r²SCAN", "starting_structure": "a calculated one from the Alexandria database"}, "values": {"unscreened_plasma_energy_of_free_electrons_eV": 1.57, "least_unscreened_plasma_energy_over_polarisations_eV": 1.18, "polarisation_of_plasmon_and_onset": "along a", "lowest_plasmon_eV": 11.58, "interband_onset_eV": null, "reflectance_percent": {"450 nm": 52, "550 nm": 56, "633 nm": 58, "650 nm": 56}, "permittivity_at_633_nm": {"ε1": -3.0, "ε2": 23}, "dip_in_reflectance": {"wavelength_nm": 720, "reflectance_percent": 53}, "interband_ε2": {"0.5 eV": 58, "0.75 eV": 50, "1 eV": 40, "1.25 eV": 29, "1.5 eV": 24, "2 eV": 22, "3 eV": 10, "5 eV": 4.9}, "plasmonic_quality_−ε1/ε2_at_633_nm": 0.13, "colour_CIELAB": {"L*": 80, "a*": 0, "b*": 4, "C*": 5}, "sunlight_absorbed_by_an_opaque_piece_percent": 42, "daylight_through_a_10_nm_film_percent": 26, "width_of_hyperbolic_range_eV": 0.0, "absorption_of_a_small_sphere_in_water_um2_per_um3": {"400 to 700 nm": 19, "700 to 1350 nm": 5.6}, "mean_interband_ε2_from_800_to_2500_nm": 39}, "ground_state": {"method": "r²SCAN", "program": "dft", "energy_above_hull_meV_per_atom": 19, "magnetic_order": "none"}, "notes_on_the_results": {"notes": ["The free electrons' plasma energy is 1.57 eV (2.0 along a, 1.2 along b and 1.4 along c). The plasmon is given for light polarised along a, where the crystal conducts best. That polarisation's ε₁ first rises through zero at 0.69 eV, but with an ε₂ of 39 that is too damped to count as a plasmon. The lowest zero that is sharp, or has little loss, is the plasmon at 11.58 eV.", "For light polarised along a, the ε₂ of the transitions between bands is already over 1 at 0.3 eV, the lowest energy that is looked at, so no onset is given. A clear window, in which it stays under 1 just above the plasmon, is looked for only where the plasmon lies under 5 eV.", "At 633 nm, depending on the polarisation, it reflects 54% along a, 55% along b and 64% along c, a contrast of 9 points by the unrounded values.", "The absorption of a small sphere of it in water has no strong, clear peak between 0.5 and 5 eV, but rises to 104 μm² per μm³ by 5 eV. The sphere's plasmon needs ε₁ near −3.5 and a small ε₂.", "From 0.3 eV, the lowest energy that is looked at, to 0.68 eV, ε₁ is negative for one polarisation and positive for another, and that is the widest of several such stretches. But to count as hyperbolic it has to be larger in size than ε₂ in both, and no such range is 0.05 eV wide. Within that stretch it comes nearest at 0.42 eV, where ε is −22 + 75i along a, 13 + 71i along b and 20 + 66i along c."]}, "run_times": {"this_property": ["r²SCAN single point with independent-particle optics (18 atoms, 5×5×5 k-mesh, 322 bands, k·p interpolation between the k-points): 93 s on 16 vCPUs (AMD EPYC)."]}}